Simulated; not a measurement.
{"formula": "BaSrSn6", "space_group": "P-6m2", "property": "orbital make-up of the electronic states", "method": {"name": "r²SCAN, with Löwdin's projections of the states", "program": "our DFT code", "known_error": "In our tests on 61 crystals, our DFT code and VASP agreed within 0.05 eV on a centre and 1 point on a share nine times in ten, but another choice of orbitals often changes a share by 10 to 60% of itself, and typically moves a centre by 0.1 eV, or by 0.3 for an early metal's d and 0.7 for a metal's p."}, "notes": ["Our DFT code projects the states on free atoms' orbitals, made orthogonal by Löwdin's method, and our own script averages over energy, so counts and shares are approximate.", "A shell's centre is the mean energy of the middle 80% of its filled states, over all its element's atoms, and its marks are the means around their 10% and 90% points. Its count includes its share of the bonds, so a formally empty shell has one too.", "Energies are from the Fermi level, and states are counted down to −17 eV. A shell may have gaps between its marks, so its centre is a mean and needn't be a level. Weight in a distant band can pull a mark far out, and the centre too.", "Densities of states are of both spins, and are converged to about 5%, except beside narrow peaks and in dips. Those at the Fermi level are averaged over about 0.1 eV, so beside a steep edge they take in its tail.", "The rest of the states lies in shells that aren't named, such as most elements' outer s, or in no orbital, as between the atoms. Most metals' empty p shells aren't projected on, so their neighbours' counts and shares take in part of that weight.", "The empty d shells of Ba and Sr are projected on for the shares, and not for the counts.", "The d shells of Ba and Sr are wide enough to take in part of the neighbours' states, so their weight at the Fermi level can be too high.", "These states are calculated without spin–orbit coupling, which would split Ba 5p and Sn 5p.", "The remaining notes are on the crystal's structure and ground state.", "r²SCAN puts grey tin, the reference for Sn, about 0.1 eV per atom too far below white tin, the metal (against the real difference in Mehl et al., arXiv:2010.07168). So a metal's formation energy can be about 0.1 eV too high for each Sn atom, as our fit to measured intermetallics also finds, with a wide scatter. That changes its energy above the hull only where elemental Sn is a competing phase."], "values": {"filled_shells": {"Ba 5p": {"electrons_per_atom": 6.0, "centre_eV": -14.05, "lower_mark_eV": -14.1, "upper_mark_eV": -13.5}, "Sn 5s": {"electrons_per_atom": 1.7, "centre_eV": -6.9, "lower_mark_eV": -10.0, "upper_mark_eV": -2.7}, "Sn 5p": {"electrons_per_atom": 2.8, "centre_eV": -2.8, "lower_mark_eV": -7.8, "upper_mark_eV": -0.6}}, "states_at_the_fermi_level_per_eV_per_atom": 0.37, "mean_states_per_eV_per_atom_in_ranges_from_the_fermi_level": {"−1.5 to 0 eV": 0.43, "−0.3 to 0 eV": 0.44, "0 to 0.3 eV": 0.46, "0 to 1.5 eV": 0.48}, "shares_at_the_fermi_level_percent": {"Sn 5p": 66, "Sn 5s": 11, "Ba 5d": 9, "Sr 4d": 9, "the rest": 4}, "states_at_the_fermi_level_per_eV_per_atom_of_its_element": {"Ba 5d": 0.27, "Sr 4d": 0.26, "Sn 5s": 0.057, "Sn 5p": 0.33}}, "structure": {"cell": {"a": 7.268, "c": 5.43}, "sites": [["Ba", "1a", 0, 0, 0], ["Sr", "1d", "1/3", "2/3", 0.5], ["Sn", "3j", 0.5243, 0.4757, 0], ["Sn", "3k", 0.8081, 0.1919, 0.5]], "relaxed_in": "r²SCAN", "starting_structure": "a calculated one from the Alexandria database"}, "ground_state": {"method": "r²SCAN", "program": "our DFT code", "energy_above_hull_meV_per_atom": 56, "magnetic_order": "none"}, "notes_on_the_results": {"notes": ["Within 1.5 eV of the Fermi level the density of states, per eV and atom and averaged over about 0.1 eV, is highest (0.60) at the upper end of that range. Within 1.5 eV of the Fermi level it is lowest (0.26) at −0.65 eV."]}, "run_times": {"this_property": ["Our DFT code, r²SCAN single point with density of states, 2 runs (8 atoms, 252 k-points, 1,452-point k-mesh for the density of states): 29 to 32 s each on 16 vCPUs (Intel Xeon).", "Of these, the runs added for the analysis of the shells (methods run: r²SCAN) used 8.5 vCPU-minutes.", "Of these, the runs added for the analysis of the Fermi level (methods run: r²SCAN) used 7.7 vCPU-minutes.", "A calculation may also rest on runs that weren't added for it."]}}